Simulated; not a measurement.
{"formula": "Y2Ti2O7", "space_group": "Fd-3m", "property": "relaxed structure and ground state", "method": {"name": "r²SCAN", "program": "ABINIT 10.8.3", "in_general": "The crystal is relaxed with density functional theory in ABINIT, a plane-wave PAW code, using r²SCAN, a meta-GGA functional, with spin. DFT starts from a learned potential's guess (PET-MAD or PET-OMat) where that lies near the starting structure, and from the starting structure too where the guess goes far. A few collinear magnetic orders are tried wherever a moment survives, and the relaxation keeps the starting symmetry unless such an order lowers it. All this is at 0 K, for perfectly ordered crystals, without zero-point energy, spin–orbit coupling, a Hubbard U or long-range dispersion forces. ABINIT's PAW files are the JTH set, which was made with PBE.", "caveats": ["With this program's PAW files, the formation energies of some oxides, nitrides and fluorides lay 0.04 to 0.07 eV per atom from another program's in tests."]}, "values": {"volume_Å3_per_atom": 11.7, "density_g_per_cm3": 4.97, "formation_energy_eV_per_atom": -3.641, "band_gap_eV": 3.27, "least_direct_gap_eV": 3.28, "magnetic_order": "none"}, "structure": {"origin_choice": 2, "cell": {"a": 10.098}, "sites": [["Y", "16c", 0, 0, 0], ["Ti", "16d", 0.5, 0.5, 0.5], ["O", "8a", 0.125, 0.125, 0.125], ["O", "48f", 0.4201, 0.125, 0.125]], "relaxed_in": "r²SCAN", "starting_structure": "a measured one from the Crystallography Open Database", "before_relaxation": {"space_group": "Fd-3m", "origin_choice": 2, "cell": {"a": 10.099}, "sites": [["Y", "16c", 0, 0, 0], ["Ti", "16d", 0.5, 0.5, 0.5], ["O", "8a", 0.125, 0.125, 0.125], ["O", "48f", 0.4247, 0.125, 0.125]]}}, "measured": ["Measured at 293 K: a = 10.099 Å (Chtoun et al., European Journal of Solid State and Inorganic Chemistry 34, 553, 1997; COD 4030878). The relaxed volume is the same. In the measured cell, the relaxed fractional coordinates put every atom within 0.05 Å of its measured place."], "notes_on_the_results": {"notes": ["Relaxed Y₂Ti₂O₇: space group Fd-3m, 22 atoms in the primitive cell, 11.70 Å³ per atom, 4.97 g/cm³", "Neighbours: Y has 8 O (2 at 2.19 and 6 at 2.48 Å, the nearest two 180° apart). Ti has 6 O at 1.96 Å [TiO₆ octahedron, angles 83 to 97°]. O1 has 4 Y at 2.19 Å. O2 has 2 Ti at 1.96 Å (131° apart) and 2 Y at 2.48 Å. The shortest Y–Y distance is 3.57 Å, Y–Ti 3.57 Å and Ti–Ti 3.57 Å.", "Formation energy: −3.641 eV per atom, from hcp Y (space group P6_3/mmc, ferromagnetic in r²SCAN, unlike the real metal; the moments lower it by about 40 meV per atom), ω-Ti (space group P6/mmm, lower in r²SCAN than its usual form) and O₂ molecules.", "Magnetism: no moments survive from a start with parallel spins.", "Band gap (r²SCAN): 3.27 eV, indirect, from X to Γ. The least direct gap is 3.28 eV, at Γ."]}, "run_times": {"this_calculation": ["ABINIT, r²SCAN single point, 2 runs (22 atoms): 3.7 min (3×3×3 k-mesh, spin-polarised, light settings) and 3.9 min (5×5×5 k-mesh) on 16 vCPUs (Intel Xeon).", "The learned potential PET-OMat, finite-difference Hessian to precondition DFT's relaxation (22 atoms): 9 s on 4 vCPUs (AMD EPYC).", "ABINIT, r²SCAN relaxation (22 atoms, 3×3×3 k-mesh, 2 steps): 3.6 min on 16 vCPUs (Intel Xeon).", "ABINIT, r²SCAN single point with band energies (22 atoms, 4×4×4 k-mesh, bands at 25 k-points): 5.0 min on 16 vCPUs (Intel Xeon).", "Together these used 4.3 vCPU-hours."]}}